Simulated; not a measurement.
{"formula": "KTlO2", "space_group": "R-3m", "property": "point defect", "of": {"defect": "interstitial H"}, "method": {"name": "HSE06 supercell at one k-point, with the atoms held where r²SCAN left them after a search in PBEsol, and corrected for its size", "program": "VASP 6.6.1, with our DFT code for the band gap and the permittivities, and pydefect 0.10.1 for the correction", "known_error": "Hydrogen's levels were 0.09 eV from measured ones on average in eight semiconductors."}, "notes": ["Charges from +1 to −1 were calculated, in a supercell of 64 atoms whose images lie 10.0 Å apart. There, at one mean-value k-point, away from Γ, VASP relaxed ten defect structures with PBEsol, and then, with r²SCAN, the best at each charge that the defect held. A relaxation stops, often at its first step in the second functional, once it is predicted to gain under 4 meV more in the first or 8 meV in the second, and that gain is counted. One that runs out of steps may have up to 50 meV left. The size correction (after Kumagai and Oba) uses a static permittivity of 7.9 to 15.1 by axis.", "Only its likeliest places were calculated, so a lower one may have been missed. Only the nearest neighbours are listed, so longer bonds may be left out.", "A shallow level's depth isn't the hybrid's own, since the model takes its mass and permittivity from the study in r²SCAN.", "The remaining notes are on the crystal's structure and ground state.", "The gap in r²SCAN is typically 20 to 30% too narrow, by our tests."], "caution": "Some of these results are doubtful; see the notes after them.", "structure": {"cell": {"a": 3.449, "c": 18.302}, "sites": [["K", "3a", 0, 0, 0], ["Tl", "3b", 0, 0, 0.5], ["O", "6c", 0, 0, 0.232]], "relaxed_in": "r²SCAN", "starting_structure": "a calculated one from the Materials Project"}, "values": {"host_band_gap_eV": 2.08, "stable_charges": [1, 0], "transition_levels": [{"charges": "+1/0", "above_valence_band_eV": 2.05, "below_conduction_band_eV": 0.03, "kind": "shallow donor"}]}, "ground_state": {"method": "r²SCAN", "program": "our DFT code", "energy_above_hull_meV_per_atom": 0, "magnetic_order": "none"}, "notes_on_the_results": {"notes": ["VASP then ran HSE06 on two of the defect's structures and on the perfect cell, with the atoms held. Those are the states that were stable in r²SCAN or might become so, and the hybrid hasn't tested any other charge. The valence-band top is the perfect cell's highest level, moved by r²SCAN's step from its k-point to the true top, and the gap of 2.1 eV is HSE06's by our DFT code. These values leave out spin–orbit coupling, which narrows the ground state's gap by 0.05 eV.", "As the Fermi level rises through the gap, the defect's charge goes from +1 to 0. (+1/0) is shallow: no deeper state of its electron was found, and a hydrogen-like model with a calculated band mass of 0.32 free-electron masses binds it by roughly 0.03 eV. No negative state was found to be stable in the gap.", "Counting from the valence-band top, the study from r²SCAN's energies, in the same gap, has (+1/0) shallow, about 0.03 eV from the conduction-band bottom by a hydrogen-like model.", "At a charge of +1, it has 1 O at 0.97 Å.", "In HSE06 some of the charge is in a band at a charge of 0, so that state is left out.", "These further numbers aren't settled. A state at a charge of 0 isn't counted, since some of the charge is in a band. If it is counted, then by HSE06's own states, at +1 and 0, (+1/0) lies 0.54 eV inside the conduction band. The energy of so spread an electron depends on the cell. At its one k-point, the perfect crystal's lowest empty level lies 0.75 eV above the conduction-band bottom, and the electron gains up to 0.13 eV by exchange with itself."]}, "run_times": {"this_property": ["Our DFT code, r²SCAN single point (4 atoms, 196 k-points): 5 s on 4 vCPUs (AMD EPYC).", "Our DFT code, HSE06 single point (4 atoms, 256 k-points): 10 s on 16 vCPUs (AMD EPYC).", "Our DFT code, r²SCAN single point with band energies (4 atoms, 432 k-points, bands at 4 k-points): 5 s on 4 vCPUs (AMD EPYC).", "Our DFT code, r²SCAN DFPT Γ-point phonons, permittivity and Born charges with their ground state (4 atoms, 432 k-points, further k-points of its own for the field's response): 13 s on 16 vCPUs (AMD EPYC).", "pydefect, finite-size charge corrections, 15 runs: 2 s each on 4 vCPUs, summing to 30 s.", "Its runs, timed or not, include those on the perfect crystal, and the semilocal search for the defect's structures."]}}